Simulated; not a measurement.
{"formula": "HgNi2F6", "space_group": "P-31m", "property": "magnetic ordering temperature, exchange couplings and magnons", "method": {"name": "r²SCAN+U (U = 2.4 eV on Ni) fit to collinear orders' energies, with a classical Monte Carlo", "program": "The DFT code and UppASD 6.0.2", "known_error": "On oxides and fluorides with a U it was mostly too low, and came within a quarter of the measured ordering temperature for 7 of 9 in our first test but only 1 of 11 in a second, where it gave 0.1 to 2 times the measured one, and it was far too high for a ferromagnetic iodide."}, "notes": ["The couplings are from the energies of collinear orders, with the relaxed crystal held. 13 runs were made, in cells of up to 18 atoms. The k-meshes have 45 to 96 points.", "The magnons are from linear spin-wave theory without anisotropy.", "The Curie–Weiss temperature is much rougher than an ordering temperature, and can have the wrong sign where couplings compete.", "A coupling's neighbours are the number of such pairs that an atom of its first site has, on average.", "With the same couplings, quantum spins S would have mean-field and Curie–Weiss temperatures (S + 1)/S times as large as these classical ones.", "With a U the couplings and magnons may still be too strong. Classical spins order too low, which can hide that in the temperature.", "The values leave out spin–orbit coupling.", "The remaining notes are on the crystal's structure and ground state.", "In our tests on five chlorides and bromides, the gap in r²SCAN with a U was up to 1.5 eV too narrow. We have tested no fluoride, whose gap may be several eV too narrow.", "r²SCAN+U can choose the wrong magnetic order, or give one to a crystal that really has none."], "caution": "Some of these results are doubtful; see the notes after them.", "structure": {"cell": {"a": 5.237, "c": 4.895}, "sites": [["Hg", "1a", 0, 0, 0], ["Ni", "2d", "1/3", "2/3", 0.5], ["F", "6k", 0.3583, 0, 0.2782]], "relaxed_in": "r²SCAN+U (U = 2.4 eV on Ni)", "starting_structure": "a calculated one from the Alexandria database"}, "values": {"neel_temperature_K": 1.8, "mean_field_temperature_K": 2.8, "curie_weiss_temperature_K": -7.1, "model_keeps_the_order": true, "magnon_bandwidth_meV": 0.94, "fastest_magnon_speed_km_per_s": 0.36, "slowest_magnon_speed_km_per_s": 0.19, "mean_spins_with_what_they_induce_μB": {"Ni": 2.0}, "chief_couplings": [{"pair": "Ni–Ni", "distance_Å": 3.02, "neighbours": 3, "spins": "opposed", "J_meV": -0.15}, {"pair": "Ni–Ni", "distance_Å": 5.24, "neighbours": 6, "spins": "parallel", "J_meV": -0.04}, {"pair": "Ni–Ni", "distance_Å": 5.75, "neighbours": 6, "spins": "opposed", "J_meV": -0.06}, {"pair": "Ni–Ni", "distance_Å": 6.05, "neighbours": 3, "spins": "opposed", "J_meV": -0.15}, {"pair": "Ni–Ni", "distance_Å": 7.17, "neighbours": 6, "spins": "parallel", "J_meV": -0.05}]}, "ground_state": {"method": "r²SCAN+U", "program": "dft", "energy_above_hull_meV_per_atom": 22, "magnetic_order": "antiferromagnetic"}, "notes_on_the_results": {"notes": ["They are fitted to E = −Σ J e·e over pairs of unit vectors, so a positive J favours parallel spins. There are 6 couplings, out to 7.2 Å, which take in those of longer bonds. Of the couplings, 1 is too small to tell from none, and taken as none. The fit has no separate term for one bond within that reach, at 7.17 Å, so its coupling is either missing or taken in by others. The fit misses the energies by 0.04 meV per spin, where those energies span 1.3 meV per spin. So large a misfit could hide weak couplings that matter, so the results are rough.", "All of one atom's couplings add up to: Ni +0.73 meV. In such a sum each counts as positive where it favours this order. In the model, parallel spins lie 1.3 meV per spin above this order, with the structure held.", "In the model this order is stable against every small turn, so no spiral, canting or other order lies lower.", "Couplings that oppose this order cancel 43% of those that favour it. The Monte Carlo's figure is sensitive to errors in that share."]}, "run_times": {"this_property": ["r²SCAN+U single point, 13 runs (spin-polarised): from 12 s to 45 s (both of those: 18 atoms, 48 k-points) on 4 vCPUs (Intel Xeon), summing to 5.0 min.", "UppASD, classical Heisenberg Monte Carlo temperature scan with the model's ground state and spin waves (2 spins and 24 couplings per cell, supercells of some thousands of spins): 20 s on 16 vCPUs (AMD EPYC).", "Together these used 25 vCPU-minutes."]}}